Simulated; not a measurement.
{"subject": "4H-SiC with O on 2.78% of the Si sites (1.3×10²¹ cm⁻³)", "series": ["Dopants on 2.78% of the Si sites of 4H-SiC (1.3×10²¹ cm⁻³)", "O on Si in 4H-SiC"], "host": {"name": "4H-SiC", "space_group": "P6_3mc", "conventional_vectors_ang": {"a": [1.539, -2.665, 0.0], "b": [-3.078, 0.0, 0.0], "c": [0.0, 0.0, -10.077]}, "about": "Its lattice was relaxed beforehand in our DFT code, with r²SCAN.", "conduction_edge_at": "M", "valence_edge_at": "Γ"}, "cell": {"about": "One neutral dopant in a periodic cell with the undoped lattice, so the dopants form an ordered array, all of them substitutional, with no pairs, clusters or compensating defects. It doesn't show whether so much can be dissolved, or how much of it would be active in a real sample. In particular, one neutral dopant can't form a negative DX centre by taking another's electron.", "formula": "Si35C36O", "nearest_dopants_apart_ang": 9.2, "vectors_ang": [[9.233, 0.0, 0.0], [-4.617, 7.996, 0.0], [0.0, 0.0, 10.077]]}, "structure": {"method": "r²SCAN in VASP 6.6.1 (our patched build), on a k-mesh of 3×3×3, through Γ, with our own optimiser. PBEsol first relaxed 12 starts with no symmetry in a cell of 72 atoms: the dopant on each of the 2 distinct sites, and on the best one or two, with its neighbours moved out or in, with a bond broken in either of two ways, and shaken. r²SCAN then relaxed the lowest few there, each with the symmetry that it nearly had, and the best once more with no symmetry and a bond stretched. A form with less symmetry is taken only if it's lower by about 0.03 eV. In r²SCAN, a dopant whose valence differs from the replaced atom's began with a moment, and unless one is given lost it, or was lower without it. A hybrid's own relaxation, which wasn't run, might trap a carrier that this leaves free.", "known_error": "The search can miss a lower form for a dopant with two or more spare electrons. ", "site": "Si 2b, beside 4 C (hexagonal)", "point_group": "m", "keeps_the_site's_symmetry": false, "dopant's_move_ang": 0.46, "bonds_ang": ["C 1.549", "C 1.550", "C 2.447", "C 2.447"], "moment_bohr_magnetons": 2.0, "the_replaced_atom's_bonds_ang": ["C 1.886", "C 1.886", "C 1.886", "C 1.895"], "atoms_near_the_dopant_ang": ["O 0.000 0.000 0.000", "C 1.178 0.680 -0.740", "C -0.192 -0.111 1.534", "C -2.079 0.812 -1.003", "C -0.336 -2.207 -1.003", "Si 1.292 0.746 2.274", "Si 2.763 -0.204 -0.238", "Si 1.204 2.495 -0.238", "Si -1.819 0.727 2.178", "Si -0.280 -1.939 2.178", "Si 1.152 0.665 -2.723", "Si -1.866 2.489 -0.290", "Si 1.222 -2.861 -0.290", "C 2.796 -0.183 1.644", "C 1.240 2.513 1.644", "Si -3.419 -0.198 -0.279", "Si -1.881 -2.862 -0.279", "Si -1.884 0.697 -2.822", "Si -0.339 -1.980 -2.822", "C -1.844 2.501 1.600", "C 1.244 -2.847 1.600", "C -0.324 3.366 -0.903", "C 2.753 -1.964 -0.903", "C -3.370 -0.179 1.611", "C -1.840 -2.829 1.611", "C 1.203 -1.084 -3.410", "C -0.337 1.583 -3.410", "C -3.410 -1.969 -0.912", "C -1.867 -1.078 -3.442", "Si -0.310 3.381 2.251", "Si 2.773 -1.959 2.251"], "other_forms": [{"energy_over_it_eV": 0.0, "site": "Si 2a, beside 4 C (quasi-cubic)", "point_group": "m", "keeps_the_site's_symmetry": false, "dopant's_move_ang": 0.46, "bonds_ang": ["C 1.546", "C 1.549", "C 2.450", "C 2.450"], "moment_bohr_magnetons": 2.0}, {"energy_over_it_eV": 0.04, "site": "Si 2b, beside 4 C (hexagonal)", "point_group": "m", "keeps_the_site's_symmetry": false, "dopant's_move_ang": 0.46, "bonds_ang": ["C 1.560", "C 1.560", "C 2.432", "C 2.469"], "moment_bohr_magnetons": 2.0}, {"energy_over_it_eV": 0.4, "site": "Si 2b, beside 4 C (hexagonal)", "point_group": "3m", "keeps_the_site's_symmetry": true, "dopant's_move_ang": 0.34, "bonds_ang": ["C 1.510", "C 2.166", "C 2.166", "C 2.166"]}, {"energy_over_it_eV": 0.48, "site": "Si 2b, beside 4 C (hexagonal)", "point_group": "3m", "keeps_the_site's_symmetry": true, "dopant's_move_ang": 0.22, "bonds_ang": ["C 1.841", "C 1.841", "C 1.841", "C 2.294"]}], "notes": ["Another site or form lies close, and the other methods might prefer it."]}, "lattice_strain": {"method": "r²SCAN in VASP 6.6.1 (our patched build): the doped cell's stress, less the undoped cell's and corrected for the plane waves' cutoff and the forces left on its atoms, over the host's stiffness. This is the strain that would free the cell, to first order, averaged over the dopant's orientations. It includes the free carriers' own effect. The bands below are at the undoped lattice, and the gap's further change is the undoped host's under this strain, in r²SCAN.", "known_error": "Against measured lattices, for 17 dopants in Si, Ge, diamond, GaAs, GaSb and two oxides, the median error in the strain over the dopants' density was 0.25 Å³, or 9%, with every sign right, which passed our check. In those oxides, Nb's in SrTiO₃ was 1% too large, and Sn's in In₂O₃ 37% too small. It has no layered host.", "mean_linear_strain_percent": 0.055, "by_axis_percent": {"across c": 0.195, "along c": -0.226}, "linear_strain_over_the_dopants'_density_ang3": 0.41, "gap's_further_change_eV": 0.025}, "bands": {"method": "Each method is a self-consistent run in VASP 6.6.1 (our patched build) on the structure above, with a Gaussian smearing of 0.08 eV and no spin–orbit coupling. Our own script unfolds its orbitals by projecting them on the host's Bloch states. A doped cell's band edge is where most of the weight of the host's edge state has gone, so the dopant's own states may lie in the gap beyond it. Where the dopant splits degenerate states, an edge or valley is the mean of those that fold onto one k-point of the cell. Changes are from the same cell with no dopant, and an edge's own shift is against the mean potential at the cores of the host's atoms beyond the dopant's neighbours. A share on an atom is that of the weight within all the atoms' spheres. Carriers count as free where over half of their orbital (or 35%, if that gives a whole number of them) lies on the host's few states nearest the edge, or nearly all on its nearest dozen, and the edge itself holds some. Two filled orbitals that share one such state evenly count as one. The plane waves reach 430 eV, with the PAW files C_GW, O_GW and Si_GW. The array folds host states near the conduction edge onto each other, and the dopant's self-consistent potential mixes them. The scattering potential is the root-mean-square matrix element between those that first become nearly level, about 0.40 eV from the edge and 0.79 Å⁻¹ apart, times the cell's volume. Where a second band is nearly level at the same wavevector, the mean includes the element with it too, which may be zero by symmetry. In the Born approximation the rate of scattering between them goes as its square. It isn't a mobility, and says nothing of scattering between other states. It's left out where the dopant mixes them strongly with further levels. Levels are from the doped cell's valence edge, and their ranges are over the k-points that were run. The dopant's own are the states with over a quarter of their weight on it, within the energies that were looked at.", "known_error": "Which of a dopant's carriers are bound, and its own levels, weren't checked against measurements, and one dopant in a cell can't be a mixture of charge states. Mo on 6.25% of In₂O₃'s In sites has no free electrons here in HSE06, though measured Mo-doped films have 2 to 5×10²⁰ cm⁻³. In our tests on F in ZnO and Al in Si, a cutoff of 620 eV with finer grids moved the meta-GGAs' change of gap, Fermi level and mass by at most 1%. For Al in 54 atoms of Si, a finer k-mesh moved HSE06's by 3%, 1% and under 1%. The array's shape matters. For 147 dopants in two shapes of cell, scaled to one concentration, r²SCAN's change of gap differed by a median of 0.012 eV (28% of it), and for one in ten by over 0.04 eV, or more than its own size. ", "HSE06, a screened hybrid": {"k_mesh": "2×2×2, shifted off Γ", "spin": "It was started with a moment, and the array's moments are all parallel. An edge's level is the two spins' mean.", "outcome": "It gives no free carriers.", "moment_bohr_magnetons": {"cell": 2.0, "in_the_dopant's_sphere": 0.13, "in_its_neighbours'": 0.79}, "undoped_gap_eV": 3.137, "gap_change_eV": 0.157, "conduction_edge": {"shift_eV": 0.193, "weight_kept_percent": 94, "on_the_dopant_percent": 0.7, "split_in_the_majority_spin_between": [{"shift_eV": 0.09, "weight_percent": 61}, {"shift_eV": 0.346, "weight_percent": 33}], "minority_spin_over_majority_eV": 0.026}, "valence_edge": {"shift_eV": 0.036, "weight_kept_percent": 85, "on_the_dopant_percent": 5.9, "split_in_the_minority_spin_between": [{"shift_eV": -0.123, "weight_percent": 8}, {"shift_eV": 0.013, "weight_percent": 39}, {"shift_eV": 0.149, "weight_percent": 38}], "minority_spin_over_majority_eV": 0.05}, "gap_between_the_cell's_filled_and_empty_bands_at_the_k_points_run_eV": 1.051, "conduction_band_at_the_level_that_one_electron_for_each_dopant_would_reach": {"slope_over_the_undoped_band's": 0.94, "at_each_pair_of_k_points": [0.94, 0.95, 0.94], "with_only_the_seven_nearest_put_down_to_the_array": 0.94, "with_the_array's_own_slowing": 0.93, "weight_kept_percent": 85, "on_the_dopant_percent": 1.1, "mostly_in_its_shell": "p", "on_the_replaced_atom_when_undoped_percent": 1.9}, "scattering_potential_for_electrons_eV_ang3": 54.0, "impurity_bands_in_the_gap": [{"spin": "majority", "range_at_its_few_k_points_eV": [0.21, 0.69], "on_the_dopant_percent": 18, "on_its_neighbours_percent": 45, "can_hold_electrons": 1}, {"spin": "minority", "range_at_its_few_k_points_eV": [1.74, 2.5], "on_the_dopant_percent": 10, "on_its_neighbours_percent": 47, "can_hold_electrons": 1}, {"spin": "minority", "range_at_its_few_k_points_eV": [2.78, 3.4], "on_the_dopant_percent": 8, "on_its_neighbours_percent": 38, "can_hold_electrons": 1}], "energies_looked_at_eV": [-1.1, 6.3], "notes": ["The cell's own gap is narrower than that between these edges, since other states lie between them.", "Its k-mesh is too coarse to give a wide band's mean level or filling, and may part one such band into several entries."]}, "r²SCAN, a meta-GGA": {"k_mesh": "3×3×3, through Γ", "spin": "It was started with a moment, and the array's moments are all parallel. An edge's level is the two spins' mean.", "outcome": "It gives no free carriers.", "moment_bohr_magnetons": {"cell": 2.0, "in_the_dopant's_sphere": 0.14, "in_its_neighbours'": 0.8}, "undoped_gap_eV": 2.605, "gap_change_eV": 0.115, "conduction_edge": {"shift_eV": 0.172, "weight_kept_percent": 89, "on_the_dopant_percent": 1.5, "split_in_the_majority_spin_between": [{"shift_eV": 0.092, "weight_percent": 64}, {"shift_eV": 0.316, "weight_percent": 26}], "minority_spin_over_majority_eV": 0.031}, "valence_edge": {"shift_eV": 0.057, "weight_kept_percent": 82, "on_the_dopant_percent": 7.0, "split_in_the_minority_spin_between": [{"shift_eV": -0.398, "weight_percent": 10}, {"shift_eV": -0.119, "weight_percent": 7}, {"shift_eV": 0.019, "weight_percent": 39}, {"shift_eV": 0.187, "weight_percent": 35}], "minority_spin_over_majority_eV": 0.043}, "gap_between_the_cell's_filled_and_empty_bands_at_the_k_points_run_eV": 0.338, "conduction_band_at_the_level_that_one_electron_for_each_dopant_would_reach": {"slope_over_the_undoped_band's": 0.93, "at_each_pair_of_k_points": [0.92, 0.94, 0.92], "with_only_the_seven_nearest_put_down_to_the_array": 0.92, "with_the_array's_own_slowing": 0.9, "weight_kept_percent": 82, "on_the_dopant_percent": 1.9, "mostly_in_its_shell": "p", "on_the_replaced_atom_when_undoped_percent": 1.9}, "scattering_potential_for_electrons_eV_ang3": 57.0, "impurity_bands_in_the_gap": [{"spin": "majority", "mean_eV": 0.45, "range_eV": [0.27, 0.71], "filled_percent": 100, "on_the_dopant_percent": 21, "on_its_neighbours_percent": 45, "can_hold_electrons": 1}, {"spin": "minority", "mean_eV": 1.52, "range_eV": [1.05, 1.83], "filled_percent": 0, "on_the_dopant_percent": 11, "on_its_neighbours_percent": 46, "can_hold_electrons": 1}, {"spin": "minority", "mean_eV": 2.44, "range_eV": [2.16, 2.78], "filled_percent": 0, "on_the_dopant_percent": 10, "on_its_neighbours_percent": 47, "can_hold_electrons": 1}], "energies_looked_at_eV": [-1.0, 5.5], "notes": ["The cell's own gap is narrower than that between these edges, since other states lie between them."]}, "TASK, a meta-GGA made for band gaps": {"k_mesh": "3×3×3, through Γ", "spin": "It was started with a moment, and the array's moments are all parallel. An edge's level is the two spins' mean.", "outcome": "It gives no free carriers.", "moment_bohr_magnetons": {"cell": 2.0, "in_the_dopant's_sphere": 0.15, "in_its_neighbours'": 0.86}, "undoped_gap_eV": 2.955, "gap_change_eV": 0.102, "conduction_edge": {"shift_eV": 0.176, "weight_kept_percent": 87, "on_the_dopant_percent": 1.7, "split_in_the_majority_spin_between": [{"shift_eV": 0.118, "weight_percent": 72}, {"shift_eV": 0.352, "weight_percent": 14}, {"shift_eV": 0.648, "weight_percent": 9}], "minority_spin_over_majority_eV": 0.039}, "valence_edge": {"shift_eV": 0.075, "weight_kept_percent": 80, "on_the_dopant_percent": 7.3, "split_in_the_minority_spin_between": [{"shift_eV": -0.409, "weight_percent": 11}, {"shift_eV": -0.1, "weight_percent": 8}, {"shift_eV": 0.038, "weight_percent": 39}, {"shift_eV": 0.232, "weight_percent": 34}], "minority_spin_over_majority_eV": 0.063}, "gap_between_the_cell's_filled_and_empty_bands_at_the_k_points_run_eV": 0.432, "conduction_band_at_the_level_that_one_electron_for_each_dopant_would_reach": {"slope_over_the_undoped_band's": 0.9, "at_each_pair_of_k_points": [0.84, 0.93, 0.91], "with_only_the_seven_nearest_put_down_to_the_array": 0.89, "with_the_array's_own_slowing": 0.86, "weight_kept_percent": 76, "on_the_dopant_percent": 2.8, "mostly_in_its_shell": "p", "on_the_replaced_atom_when_undoped_percent": 1.9}, "scattering_potential_for_electrons_eV_ang3": 59.0, "impurity_bands_in_the_gap": [{"spin": "majority", "mean_eV": 0.5, "range_eV": [0.3, 0.77], "filled_percent": 100, "on_the_dopant_percent": 20, "on_its_neighbours_percent": 45, "can_hold_electrons": 1}, {"spin": "minority", "range_at_its_few_k_points_eV": [1.2, 2.01], "on_the_dopant_percent": 11, "on_its_neighbours_percent": 46, "can_hold_electrons": 1}, {"spin": "minority", "mean_eV": 2.6, "range_eV": [2.32, 2.98], "filled_percent": 0, "on_the_dopant_percent": 11, "on_its_neighbours_percent": 51, "can_hold_electrons": 1}], "energies_looked_at_eV": [-1.1, 6.1], "notes": ["The cell's own gap is narrower than that between these edges, since other states lie between them.", "Its k-mesh is too coarse to give a wide band's mean level or filling, and may part one such band into several entries."]}, "LAK, a meta-GGA made for gaps and bonding": {"k_mesh": "3×3×3, through Γ", "spin": "It was started with a moment, and the array's moments are all parallel. An edge's level is the two spins' mean.", "outcome": "It gives no free carriers.", "moment_bohr_magnetons": {"cell": 2.0, "in_the_dopant's_sphere": 0.14, "in_its_neighbours'": 0.82}, "undoped_gap_eV": 3.008, "gap_change_eV": 0.097, "conduction_edge": {"shift_eV": 0.16, "weight_kept_percent": 87, "on_the_dopant_percent": 1.9, "split_in_the_majority_spin_between": [{"shift_eV": 0.093, "weight_percent": 64}, {"shift_eV": 0.286, "weight_percent": 22}, {"shift_eV": 0.576, "weight_percent": 9}], "minority_spin_over_majority_eV": 0.035}, "valence_edge": {"shift_eV": 0.063, "weight_kept_percent": 81, "on_the_dopant_percent": 7.5, "split_in_the_minority_spin_between": [{"shift_eV": -0.398, "weight_percent": 10}, {"shift_eV": -0.116, "weight_percent": 8}, {"shift_eV": 0.023, "weight_percent": 39}, {"shift_eV": 0.2, "weight_percent": 34}], "minority_spin_over_majority_eV": 0.043}, "gap_between_the_cell's_filled_and_empty_bands_at_the_k_points_run_eV": 0.609, "conduction_band_at_the_level_that_one_electron_for_each_dopant_would_reach": {"slope_over_the_undoped_band's": 0.92, "at_each_pair_of_k_points": [0.91, 0.93, 0.91], "with_only_the_seven_nearest_put_down_to_the_array": 0.91, "with_the_array's_own_slowing": 0.88, "weight_kept_percent": 80, "on_the_dopant_percent": 2.2, "mostly_in_its_shell": "p", "on_the_replaced_atom_when_undoped_percent": 2.0}, "scattering_potential_for_electrons_eV_ang3": 58.0, "impurity_bands_in_the_gap": [{"spin": "majority", "mean_eV": 0.03, "range_eV": [-0.1, 0.21], "filled_percent": 100, "on_the_dopant_percent": 19, "on_its_neighbours_percent": 37, "can_hold_electrons": 1}, {"spin": "majority", "mean_eV": 0.55, "range_eV": [0.36, 0.82], "filled_percent": 100, "on_the_dopant_percent": 21, "on_its_neighbours_percent": 46, "can_hold_electrons": 1}, {"spin": "minority", "mean_eV": 1.88, "range_eV": [1.42, 2.18], "filled_percent": 0, "on_the_dopant_percent": 11, "on_its_neighbours_percent": 47, "can_hold_electrons": 1}, {"spin": "minority", "mean_eV": 2.81, "range_eV": [2.53, 3.15], "filled_percent": 0, "on_the_dopant_percent": 10, "on_its_neighbours_percent": 51, "can_hold_electrons": 1}], "energies_looked_at_eV": [-1.1, 5.9], "notes": ["The cell's own gap is narrower than that between these edges, since other states lie between them."]}, "agreement": "The methods agree on the number of free carriers. At the undoped lattice the gap widens in HSE06, r²SCAN, TASK and LAK."}, "run_times": ["PBEsol relaxation of a doped cell in VASP, 12 runs (72 atoms): 322 to 1,408 s each on 8 vCPUs (AMD EPYC, Intel Xeon).", "r²SCAN relaxation of a doped cell in VASP, 6 runs (72 atoms): 967 to 2,478 s each on 32 vCPUs (AMD EPYC, Intel Xeon).", "r²SCAN bands of the doped cell in VASP (72 atoms): 555 s on 32 vCPUs (AMD EPYC).", "r²SCAN bands of the undoped cell in VASP (72 atoms): 254 s on 32 vCPUs (AMD EPYC).", "TASK bands of the doped cell in VASP (72 atoms): 793 s on 32 vCPUs (Intel Xeon).", "TASK bands of the undoped cell in VASP (72 atoms): 220 s on 32 vCPUs (AMD EPYC).", "LAK bands of the doped cell in VASP (72 atoms): 846 s on 32 vCPUs (AMD EPYC).", "LAK bands of the undoped cell in VASP (72 atoms): 433 s on 32 vCPUs (AMD EPYC).", "HSE06 bands of the doped cell in VASP (72 atoms): 4,224 s on 32 vCPUs (AMD EPYC).", "HSE06 bands of the undoped cell in VASP (72 atoms): 2,150 s on 32 vCPUs (AMD EPYC).", "r²SCAN stress of the doped cell in VASP (72 atoms): 1,453 s on 16 vCPUs (Intel Xeon).", "r²SCAN stress of the undoped cell in VASP (72 atoms): 300 s on 16 vCPUs (AMD EPYC)."]}